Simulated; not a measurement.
{"formula": "ScOs2", "space_group": "P6_3/mmc", "property": "relaxed structure and ground state", "method": {"name": "r²SCANh", "program": "dft", "in_general": "The crystal is relaxed with density functional theory in a plane-wave PAW code, using r²SCANh, a hybrid of r²SCAN with a tenth of exact exchange, with spin. DFT starts from a learned potential's guess (PET-MAD or PET-OMat) where that lies near the starting structure, and from the starting structure too where the guess goes far. A few collinear magnetic orders are tried wherever a moment survives, and the relaxation keeps the starting symmetry unless such an order lowers it. All this is at 0 K, for perfectly ordered crystals, without zero-point energy, spin–orbit coupling, a Hubbard U or long-range dispersion forces. Here r²SCAN relaxes each crystal first and searches its magnetic orders. r²SCANh then relaxes it again on a coarser k-mesh, and its energy is corrected to the usual mesh by the change that r²SCAN shows between the two. That leaves an error of about 2 meV per atom in an insulator, and up to 20 in a metal. Where both functionals give a crystal no moments and a gap of over 0.15 eV, and r²SCAN shows that the coarser mesh displaces its structure, that is corrected in the same way."}, "notes": ["r²SCANh began from r²SCAN's result, and ran on a coarser k-mesh. Its energy is corrected to the usual mesh by the change that r²SCAN shows between the two, which in a metal leaves it uncertain by 5 to 20 meV per atom."], "values": {"volume_Å3_per_atom": 16.42, "density_g_per_cm3": 14.34, "formation_energy_eV_per_atom": -0.423, "band_gap_eV": 0.0, "magnetic_order": "ferromagnetic", "net_spin_moment_μB_per_formula_unit": 0.41, "largest_atomic_spin_moment_μB": 0.23}, "structure": {"cell": {"a": 5.156, "c": 8.558}, "sites": [["Sc", "4f", "1/3", "2/3", 0.0666], ["Os", "2a", 0, 0, 0], ["Os", "6h", 0.8269, 0.6538, 0.25]], "relaxed_in": "r²SCANh", "starting_structure": "a calculated one from the Materials Project", "before_relaxation": {"space_group": "P6_3/mmc", "cell": {"a": 5.177, "c": 8.597}, "sites": [["Sc", "4f", "1/3", "2/3", 0.067], ["Os", "2a", 0, 0, 0], ["Os", "6h", 0.8272, 0.6544, 0.25]]}}, "notes_on_the_results": {"notes": ["Relaxed ScOs₂: space group P6_3/mmc, 12 atoms in the primitive cell, 16.42 Å³ per atom, 14.34 g/cm³", "Neighbours: Sc has 12 Os (6 at 3.02, 3 at 3.03 and 3 at 3.06 Å) and 4 Sc (1 at 3.14 and 3 at 3.19 Å). Os1 has 6 Os at 2.64 Å and 6 Sc at 3.03 Å [icosahedron]. Os2 has 6 Os (2 at 2.48, 2 at 2.64 and 2 at 2.68 Å) and 6 Sc (4 at 3.02 and 2 at 3.06 Å) [icosahedron].", "Formation energy: −0.423 eV per atom, from hcp Sc (space group P6_3/mmc, ferromagnetic in the lowest state that our search found in r²SCANh, unlike the real metal; the moments lower it by about 75 meV per atom) and hcp Os (space group P6_3/mmc).", "Magnetism: ferromagnetic, with a net moment of 0.41 μB per formula unit (μ₀M = 0.096 T). The moments within atomic spheres, whose radii are about 0.4 of each atom's shortest bond and so grow with it, are Os1 0.07, Os2 0.23 μB. r²SCAN gives smaller moments or none. These came from a start with parallel high spins in r²SCANh, which ended 4 meV per atom below its run from r²SCAN's state, before any atom moved. Opposed spins of that size weren't tried, so they may lie lower.", "r²SCAN had relaxed the crystal to 16.52 Å³ per atom.", "Band gap (r²SCANh): none, so it is a metal."]}, "run_times": {"this_calculation": ["r²SCAN single point, 18 runs (12 atoms): from 5 s (75 k-points) to 40 s (196 k-points, spin-polarised, light settings) on 4 vCPUs (AMD EPYC), summing to 5.7 min.", "r²SCAN single point, 6 runs (spin-polarised): from 11 s (12 atoms, 600 k-points) to 28 s (12 atoms, 196 k-points, light settings) on 16 vCPUs (AMD EPYC), summing to 1.9 min.", "r²SCAN relaxation, 2 runs (12 atoms): 10 s (245 k-points, 6 steps) and 14 s (600 k-points, 4 steps) on 16 vCPUs (AMD EPYC).", "r²SCANh single point, 3 runs (12 atoms, 75 k-points): from 42 s to 3.6 min (spin-polarised) on 16 vCPUs (AMD EPYC), summing to 6.2 min.", "r²SCANh relaxation, 2 runs (12 atoms, 75 k-points): 2.5 min (7 steps) and 6.0 min (spin-polarised, 5 steps) on 16 vCPUs (AMD EPYC).", "Together these used 4.9 vCPU-hours."]}}